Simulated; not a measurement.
{"formula": "Mg2Ru2In", "space_group": "Cmmm", "property": "plasma frequency and Fermi velocity", "method": {"name": "r²SCAN", "program": "The DFT code and BoltzTraP2 26.3.1", "known_error": "In our tests on 28 metals, its plasma frequencies missed the measured ones by 13% in the median and were mostly too high, most of all in the magnets Fe and FeSn, at 1.7 and 2.6 times the measured."}, "notes": ["BoltzTraP2 interpolated the bands from 204 irreducible k-points. The sums over the Fermi surface are at 300 K, without spin–orbit coupling. The plasma frequency is Drude's, unscreened. All electrons are taken to have one mean free path λ, which isn't calculated. Correlations that make electrons heavier are left out.", "These are the figures of the magnetic order that is given, and can change much with that order."], "caution": "The crystal's structure or ground state is in some doubt; see the notes after the results.", "values": {"plasma_frequency_eV": 3.08, "rms_fermi_velocity_1e5_m_per_s": 4.33, "resistivity_times_mean_free_path_1e-16_ohm_m2": 25.6, "lowest_plasma_frequency_eV": 2.17, "highest_plasma_frequency_eV": 4.26, "resistivity_times_mean_free_path_along_best_axis_1e-16_ohm_m2": 13.8, "resistivity_times_mean_free_path_along_worst_axis_1e-16_ohm_m2": 52.2}, "structure": {"cell": {"a": 2.902, "b": 13.73, "c": 4.576}, "sites": [["Mg", "4i", 0, 0.3466, 0], ["Ru", "4j", 0, 0.1733, 0.5], ["In", "2c", 0.5, 0, 0.5]], "relaxed_in": "r²SCAN", "starting_structure": "a calculated one from the Alexandria database"}, "ground_state": {"method": "r²SCAN", "program": "dft", "energy_above_hull_meV_per_atom": 90, "magnetic_order": "antiferromagnetic"}, "notes_on_the_results": {"notes": ["The plasma frequency is 4.26 eV along a, 2.37 along b and 2.17 along c, with a root mean square of 3.08. On their own k-mesh, these sums have 0.35 states per eV and atom at the Fermi level.", "The resistivity times λ is 13.8 × 10⁻¹⁶ Ω m² along a, 38.7 along c and 52.2 along b, with a harmonic mean of 25.6.", "The remaining notes are on the crystal's structure and ground state.", "Only some starts reach its moments, and DFT often gives such a metal moments that the real one lacks, so this one's may not be real."]}, "run_times": {"this_property": ["r²SCAN single point with band energies, 3 runs (10 atoms, 480 k-points, spin-polarised): from 22 s (bands at 102 k-points) to 52 s (bands at 320 k-points) on 16 vCPUs (Intel Xeon), summing to 99 s.", "BoltzTraP2, band interpolation and Boltzmann transport, 2 runs (10 atoms, 14 bands): 6 s (102 irreducible k-points) and 7 s (204 irreducible k-points) on 4 vCPUs (AMD EPYC).", "Together these used 27 vCPU-minutes."]}}